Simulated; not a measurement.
{"formula": "Tb2Ti2O7", "space_group": "Fd-3m", "property": "relaxed structure and formation energy", "method": {"name": "r²SCAN", "program": "our DFT code", "known_error": "On compounds of trivalent lanthanides with 4f in the core in our tests, it missed measured volumes by 1.5% and five formation enthalpies by 0.1 eV per atom on average. Its competing phases and elements may have used any of our builds. Put on one zero, their energies agreed within 0.13 meV per atom in nine of ten, but about one magnetic run in fifty ended in another state."}, "notes": ["A learned potential took the relaxation's first steps, and DFT finished it. No distortion of lower symmetry was looked for, except any that an order of spins or orbitals brings, so the crystal may be unstable against one.", "The hull is built from a list of measured and predicted phases of these elements, in the same method. Most of those were relaxed by a learned potential and then loosely by DFT, which in a few left the potential's cell as it was.", "A label such as O1 counts that element's sites, in the structure's order.", "A real form can lie above another if it is made at high pressure or temperature. DFT can also misrank two forms, as r²SCAN puts rutile above anatase, and hcp Co above bcc.", "Tb is calculated as trivalent, with its 4f electrons held in the core, so their moment and levels are left out. Its PAW file is pslibrary's, regenerated with an added f projector that was set by agreement with VASP.", "Holding 4f in the core leaves false steps in formation energy from one lanthanide to the next. In our tests against measurement, and relative to La₂O₃, the sesquioxides in plain r²SCAN are bound too weakly by 0.4 eV for each Pr, 0.25 for Nd and 0.1 for Sm, and too strongly by up to 0.1 for Tb to Er and 0.2 for Tm. Gd's and Lu's, with 4f in the valence, are 0.15 and 0.2 too weak on that scale. The steps are smaller in alloys. The energy above the hull mostly cancels these steps. A frozen 4f shell overstates the lanthanides' contraction. In our r²SCAN tests against measured cells, insulators' volumes were typically 2% too large with Pr or Nd and 1 to 2% too small with Dy to Tm, against 0.5% too large with Y, La or Lu. Tb's filled 4f level can really lie above the anions' bands, and narrow the gap greatly. Tb₂O₃'s measured optical gap is 3.8 eV (quoted by Gillen et al., arXiv:1208.0503), while in our test HSE06 gave 5.1 with Tb's 4f shell frozen.", "The gap in r²SCAN is usually too narrow, unless a real 4f level lies inside it."], "structure": {"origin_choice": 2, "cell": {"a": 10.119}, "sites": [["Tb", "16c", 0, 0, 0], ["Ti", "16d", 0.5, 0.5, 0.5], ["O", "8a", 0.125, 0.125, 0.125], ["O", "48f", 0.4208, 0.125, 0.125]], "relaxed_in": "r²SCAN", "before_relaxation": {"source": "a calculated one from the Materials Project", "space_group": "Fd-3m", "origin_choice": 2, "cell": {"a": 10.124}, "sites": [["Tb", "16c", 0, 0, 0], ["Ti", "16d", 0.5, 0.5, 0.5], ["O", "8a", 0.125, 0.125, 0.125], ["O", "48f", 0.4205, 0.125, 0.125]]}}, "values": {"formation_energy_eV_per_atom": -3.655, "energy_above_hull_meV_per_atom": 16, "band_gap_eV": 3.28, "gap_is_direct": false, "least_direct_gap_eV": 3.29, "density_g_per_cm3": 6.74, "volume_Å3_per_atom": 11.77, "magnetic_order_without_4f_moments": "none", "dimensions_of_bonding": 3, "is_polar": false, "nearest_neighbours_Å": {"Ti–O": 1.96, "Tb–O": 2.19}, "neighbours": {"Tb": "8 O (2 at 2.19 and 6 at 2.49 Å, the nearest two 180° apart)", "Ti": "6 O at 1.96 Å [TiO₆ octahedron, angles 84 to 96°]", "O1": "4 Tb at 2.19 Å", "O2": "2 Ti at 1.96 Å (132° apart) and 2 Tb at 2.49 Å"}, "shortest_distances_of_other_pairs_Å": {"Tb–Tb": 3.58, "Tb–Ti": 3.58, "Ti–Ti": 3.58}, "lowest_mixture_of_other_formulas": [{"formula": "Tb2Ti4O11", "space_group": "C2/c", "share_of_atoms": 0.515, "formation_energy_eV_per_atom": -3.547, "structure_is_by_analogy": true}, {"formula": "Tb2TiO5", "space_group": "Pnma", "share_of_atoms": 0.485, "formation_energy_eV_per_atom": -3.755, "structure_is_from": "the Materials Project"}], "energy_above_that_mixture_meV_per_atom": -7}, "measured": ["Measurements find no magnetic order, down to 0.07 K (quoted by Gingras et al., Physical Review B, 2000). The calculation holds the 4f electrons of Tb in the core, and so leaves out their moments.", "The measured effective moment of the f ion is 9.6 μB, fitted above 200 K, from a Curie–Weiss fit (Gingras et al., Physical Review B, 2000).", "The measured bulk modulus is 206.3 GPa, at room temperature, by resonant ultrasound spectroscopy, on a single crystal (Luan, thesis, 2011).", "The measured melting point is about 2130 K (quoted by Klimm et al., CrystEngComm, 2017).", "The measured elastic constants are C₁₁ = 349.7 GPa, C₁₂ = 134.5 GPa and C₄₄ = 97.2 GPa, at room temperature, by resonant ultrasound spectroscopy, on a single crystal (Luan, thesis, 2011).", "Measured: density 6700 kg/m³.", "Measured: density 6700 kg/m³, or 6.7 g/cm³."], "notes_on_the_results": {"notes": ["Through its 8 O, Tb shares edges with 6 Tb and 6 Ti. Through its 6 O, Ti shares edges with 6 Tb, and corners with 6 Ti (Ti–O–Ti 132°).", "The formation energy is relative to hcp Tb (taken without spin, though weak 5d moments would lower that metal by about 20 meV per atom in r²SCAN with 4f frozen), ω-Ti (lower in r²SCAN than its usual form) and O₂ molecules.", "The crystal lies 16 meV per atom above another structure of this formula, one from the Materials Project in space group P2_1. That structure has a formation energy of −3.670 eV per atom and 11.8 Å³ per atom, and is listed with 44 atoms in its primitive cell. On its own mesh of k-points, that structure's gap is 3.5 eV in r²SCAN.", "The relaxed crystal is itself among the listed phases, one from the Materials Project, and the Materials Project or the COD lists a sample in its space group.", "No moments survive from a start with parallel spins.", "The band gap is indirect, from X to Γ. The least direct gap lies at Γ."]}, "run_times": {"relaxation_and_ground_state": ["The learned potential PET-OMat, first guess at the structure, which DFT may not use (22 atoms): 9 s on 4 vCPUs (Intel Xeon).", "Our DFT code, r²SCAN single point, 2 runs (22 atoms): 9 s (4×4×4 k-mesh, spin-polarised) and 9 s (6×6×6 k-mesh) on 4 vCPUs (AMD EPYC 9R45).", "Our DFT code, r²SCAN relaxation (22 atoms, 4×4×4 k-mesh, 5 steps): 14 s on 4 vCPUs (Intel Xeon 6975P-C).", "Our DFT code, r²SCAN single point with band energies, 2 runs (22 atoms, 4×4×4 k-mesh): 7 s (bands at 5 k-points) and 9 s (bands at 20 k-points) on 4 vCPUs (AMD EPYC).", "Together these used 3.8 vCPU-minutes."]}}